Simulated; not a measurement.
{"formula": "In2HfF6", "space_group": "C2/m", "property": "electric field gradients and quadrupole couplings", "method": {"name": "r²SCAN+rVV10", "program": "dft", "known_error": "In our tests on 74 crystals, 83 quadrupole couplings of various elements lay typically 10% from the measured ones, and within 25% four times in five, though small ones can be far off."}, "notes": ["The gradients are for atoms at rest. Vzz is the tensor's principal value of largest size. A coupling is the size of eQVzz/h, for the isotope's tabulated quadrupole moment Q (Stone, IAEA, INDC(NDS)-0833, 2021). A site's number counts its element's sites in the structure's order.", "Spin–orbit coupling is left out, which can move the gradients at and beside In and Hf. In our tests it moved some heavy elements' by next to nothing, and Bi's in Bi₂Se₃ by over half.", "The remaining notes are on the crystal's structure and ground state.", "The gap of a halide in r²SCAN+rVV10 is typically 25 to 35% too narrow, by our tests."], "caution": "Some of these results are doubtful; see the notes after them.", "structure": {"cell": {"a": 6.746, "b": 7.522, "c": 6.803, "beta": 109.48}, "sites": [["In", "4i", 0.3589, 0, 0.6681], ["Hf", "2a", 0, 0, 0], ["F", "4i", 0.3079, 0, 0.0276], ["F", "8j", 0.0498, 0.1858, 0.2201]], "relaxed_in": "r²SCAN+rVV10", "starting_structure": "a calculated one from the Alexandria database"}, "values": {"sites": {"In": {"Vzz_1e21_V_per_m2": -3.72, "asymmetry": 0.99, "isotope": "115In", "quadrupole_coupling_size_MHz": 69.5, "highest_NQR_line_MHz": 10.6}, "Hf": {"Vzz_1e21_V_per_m2": 9.84, "asymmetry": 0.16, "isotope": "177Hf", "quadrupole_coupling_size_MHz": 802, "highest_NQR_line_MHz": 171}, "F1": {"Vzz_1e21_V_per_m2": -4.24, "asymmetry": 0.47}, "F2": {"Vzz_1e21_V_per_m2": 3.76, "asymmetry": 0.31}}}, "ground_state": {"method": "r²SCAN+rVV10", "program": "dft", "energy_above_hull_meV_per_atom": 63, "magnetic_order": "none"}, "notes_on_the_results": {"notes": ["By Löwdin's projections, In's p orbital along the axis of Vzz holds 0.27 electrons, and the two across it 0.22 each on average. These counts move charge from anions to cations, so they compare only between sites with like neighbours, and to about 0.03 electron. In our tests an imbalance of under 0.2 electron followed the gradient poorly.", "Where the asymmetry is near 1, Vzz's sign and axis say little."]}, "run_times": {"this_property": ["r²SCAN+rVV10 single point with electric field gradients (9 atoms, 240 k-points): 17 s on 4 vCPUs (AMD EPYC).", "r²SCAN+rVV10 single point (9 atoms, 240 k-points): 22 s on 4 vCPUs (AMD EPYC).", "Together these used 2.6 vCPU-minutes."]}}